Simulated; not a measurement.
{"formula": "YMgPt4Al2", "space_group": "R-3m", "property": "optical response and colour of a metal", "method": {"name": "r²SCAN", "program": "dft", "known_error": "In our tests on 21 metals, its reflectance near 633 nm missed the measured one by 4 percentage points in the median, but by 19 to 28 in copper, TiN and AuAl₂, and in an earlier test by 38 in VN."}, "notes": ["The spectrum is that of independent particles, without local fields or spin–orbit coupling. The free electrons' damping isn't calculated, but taken as 0.1 eV. The transitions between bands are smeared by 0.1 eV, and their lifetimes, which would smooth peaks and dips, are left out.", "A reflectance is a flat surface's at normal incidence, and the colour is that of its mirror reflection in daylight. They and ε are means over polarisations. The film is free-standing and has that mean ε, and the sunlight is AM1.5G. The sphere is far smaller than the wavelength, and a value for a range is a mean over photon energy.", "The lowest plasmon is taken as the first energy at which ε₁ rises through zero with an ε₂ under 2, or under 5 if that zero is sharp. The strongest peak of energy loss can lie far higher. Over 8 eV ε₁ often grazes zero, so the plasmon can be many eV wide, and another zero could have counted. Its energy hasn't been tested against measurement."], "structure": {"cell": {"a": 4.289, "c": 25.534}, "sites": [["Y", "3a", 0, 0, 0], ["Mg", "3b", 0, 0, 0.5], ["Pt", "6c", 0, 0, 0.1311], ["Pt", "6c", 0, 0, 0.4004], ["Al", "6c", 0, 0, 0.24]], "relaxed_in": "r²SCAN", "starting_structure": "a calculated one from the Alexandria database"}, "values": {"unscreened_plasma_energy_of_free_electrons_eV": 5.15, "least_unscreened_plasma_energy_over_polarisations_eV": 3.76, "polarisation_of_plasmon_and_onset": "across c", "lowest_plasmon_eV": 17.05, "interband_onset_eV": null, "reflectance_percent": {"450 nm": 57, "550 nm": 68, "633 nm": 70, "650 nm": 70}, "permittivity_at_633_nm": {"ε1": -13, "ε2": 19}, "interband_ε2": {"0.5 eV": 62, "0.75 eV": 55, "1 eV": 46, "1.25 eV": 41, "1.5 eV": 30, "2 eV": 18, "3 eV": 7.3, "5 eV": 5.7}, "plasmonic_quality_−ε1/ε2_at_633_nm": 0.69, "colour_CIELAB": {"L*": 86, "a*": -3, "b*": 9, "C*": 9}, "sunlight_absorbed_by_an_opaque_piece_percent": 32, "daylight_through_a_10_nm_film_percent": 26, "width_of_hyperbolic_range_eV": 0.0, "absorption_of_a_small_sphere_in_water_um2_per_um3": {"400 to 700 nm": 23, "700 to 1350 nm": 3.5}, "mean_interband_ε2_from_800_to_2500_nm": 48}, "ground_state": {"method": "r²SCAN", "program": "dft", "energy_above_hull_meV_per_atom": 84, "magnetic_order": "none"}, "notes_on_the_results": {"notes": ["The free electrons' plasma energy is 5.15 eV (5.7 across c and 3.8 along c). The plasmon is given for light polarised across c, where the crystal conducts best. That polarisation's ε₁ first rises through zero at 3.39 eV, but with an ε₂ of 6.0 that is too damped to count as a plasmon. The lowest zero that is sharp, or has little loss, is the plasmon at 17.05 eV.", "Up to 8 eV, the mean ε₂ of the transitions between bands has local peaks of 75 at 0.6 eV, 9.3 at 4.2 eV and 5.4 at 6.6 eV. For light polarised across c, the ε₂ of the transitions between bands is already over 1 at 0.3 eV, the lowest energy that is looked at, so no onset is given. A clear window, in which it stays under 1 just above the plasmon, is looked for only where the plasmon lies under 5 eV.", "At 633 nm, depending on the polarisation, it reflects 72% across c and 66% along c, a contrast of 5 points by the unrounded values.", "The absorption of a small sphere of it in water has no strong, clear peak between 0.5 and 5 eV, but rises to 76 μm² per μm³ by 5 eV. The sphere's plasmon needs ε₁ near −3.5 and a small ε₂.", "From 6.72 eV to 7.91 eV, ε₁ is negative for one polarisation and positive for another, and that is the widest of several such stretches. But to count as hyperbolic it has to be larger in size than ε₂ in both, and no such range is 0.05 eV wide. Within that stretch it comes nearest at 7.40 eV, where ε is −0.61 + 4.5i across c and 1.1 + 5.0i along c."]}, "run_times": {"this_property": ["r²SCAN single point with independent-particle optics (8 atoms, 400 k-points, 117 bands, k·p interpolation between the k-points): 1.7 min on 4 vCPUs (Intel Xeon)."]}}